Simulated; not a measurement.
{"formula": "CaMgSi2O6", "space_group": "C2/c", "property": "doping limits", "method": {"name": "r²SCAN supercells of the charged native defects, at one k-point, corrected for their size, and set against HSE06's band edges", "program": "VASP 6.6.1, with our DFT code for the band edges and the permittivity, and pydefect 0.10.1 for the correction", "known_error": "Where two crystals' limits differed by 0.75 eV or more, the one with the lower value had reached the higher measured carrier density in 26 of 26 p-type pairs, mostly against three oxides, and 36 of 47 n-type ones, and in wide gaps the limits can be too hopeful by 0.7 eV or more."}, "notes": ["The limits are from vacancies of Ca, Mg, Si and O; interstitial Ca, Mg, Si and O; the antisites O on Ca, O on Mg, O on Si, Ca on O, Mg on O, Si on O, Si on Ca, Si on Mg and Mg on Si. Net charges are in brackets, with any spin. With its electrons paired, each is taken at its usual charges, or, if it has none, at growing charges of both signs, up to one that is too great for it, and beyond 4 only as far as its ions' full charges lead. Unpaired electrons are tried where one of those states has a level for them. A listed state needn't be the defect's stable one anywhere in the gap, and at a high charge may include carriers that the host traps beside it. The supercell has 60 atoms, and its images lie 9.6 Å apart. There, at one mean-value k-point, away from Γ, VASP relaxed 142 defect structures with PBEsol, and then, with r²SCAN, each defect's best at each charge that it held. A relaxation stops, often at its first step in the second functional, once it is predicted to gain under 4 meV more in the first or 8 meV in the second, and that gain is counted. One that runs out of steps may have up to 50 meV left. The size correction (after Kumagai and Oba) uses a static permittivity of 6.0 to 7.0 by axis.", "A limit is the Fermi level at which the first of these native defects costs nothing, and says nothing of whether a dopant dissolves or is shallow.", "The remaining notes are on the crystal's structure and ground state.", "The gap in r²SCAN is typically 20 to 30% too narrow, by our tests."], "caution": "Some of these results are doubtful; see the notes after them.", "structure": {"cell": {"a": 10.012, "b": 9.699, "c": 5.505, "beta": 110.84}, "sites": [["Ca", "4e", 0, 0.107, 0.25], ["Mg", "4e", 0, 0.7601, 0.25], ["Si", "8f", 0.1996, 0.417, 0.1987], ["O", "8f", 0.1143, 0.2751, 0.1114], ["O", "8f", 0.1272, 0.096, 0.6861], ["O", "8f", 0.1547, 0.4882, 0.4315]], "relaxed_in": "r²SCAN", "starting_structure": "a calculated one from the Materials Project"}, "values": {"host_band_gap_eV": 6.5, "p_type_limit_above_valence_band_eV": 1.55, "n_type_limit_below_conduction_band_eV": 0.95, "growth_for_these_limits": "the best for each doping", "are_only_lower_bounds": true}, "ground_state": {"method": "r²SCAN", "program": "our DFT code", "energy_above_hull_meV_per_atom": 80, "magnetic_order": "none"}, "notes_on_the_results": {"notes": ["Aligned by the mean electrostatic potential, HSE06's valence-band top lies 0.84 eV below r²SCAN's, and its conduction-band bottom 0.30 eV above r²SCAN's, whose gap is 5.36 eV with the supercell's settings. The chemical potentials are bounded by the crystal's competing phases, calculated in our DFT code with r²SCAN at 0 K, and by O₂ at 1000 K and 1 bar, with free energies from CODATA and the NIST-JANAF tables. Any lower form of its own formula is ignored. These energies put the crystal 65 meV per atom above its competing phases of other formulas, so it is taken as level with them, which narrows the chemical potentials' range or fixes them. No growth is in equilibrium with so unstable a crystal. Its own atoms' chemical potentials are on average 0.07 eV higher than those that are used, and one element's may be many times that, which could shift a limit either way.", "p-type limit: 1.55 eV, counted from the valence-band top into the gap. With the Fermi level there, Si on Mg (2+) and interstitial Mg (2+) cost nothing. This is with chemical potentials, counted from the elements at 0 K, of −6.12 eV for Ca, −5.14 eV for Mg, −6.96 eV for Si and −1.10 eV for O, in equilibrium with O₂ gas at 1000 K and 1 bar, solid CaSiO₃ from the Materials Project and solid Ca₃Mg₅Si₈O₂₄ from the Materials Project.", "In that growth, with the Fermi level at the valence-band top, the formation energies, in the order in which the donors would pin it, are −3.10 eV for Si on Mg (2+), −3.10 eV for interstitial Mg (2+), −2.99 eV for interstitial Ca (2+), −1.99 eV for the O vacancy (2+), −1.14 eV for Si on Ca (2+), −0.94 eV for the O vacancy (3+, spin 1/2), −0.10 eV for Mg on O (3+, spin 1/2), 0.47 eV for interstitial Si (4+), 3.02 eV for Si on O (6+), 2.69 eV for Si on O (4+), 2.70 eV for interstitial Si (3+, spin 1/2), 1.95 eV for Mg on O (2+), 2.09 eV for Ca on O (2+), 1.58 eV for Si on Mg (+, spin 1/2), 4.82 eV for Si on O (3+, spin 1/2), 7.09 eV for O on Ca (3+, spin 3/2), 5.29 eV for O on Si (2+), 2.65 eV for Si on Ca (+, spin 1/2), 3.14 eV for the O vacancy (+, spin 1/2), 7.16 eV for Si on O (2+), 7.31 eV for O on Ca (2+), 4.24 eV for O on Mg (+, spin 1/2), 5.31 eV for O on Si (+, spin 1/2), 5.84 eV for O on Ca (+, spin 1/2) and 12.06 eV for Si on O (+, spin 1/2). Where a defect costs more at a greater charge, by these energies it never takes that charge with the Fermi level in the gap. For a lower form of interstitial Si (4+), Ca on O (4+), Ca on O (3+), Mg on O (4+), a lower form of Si on O (4+), a lower form of Si on O (6+), a lower form of Si on O (3+, spin 1/2) and Si on O (5+) there is only a rough estimate from PBEsol, by which each would pin the Fermi level later. Si on Mg (2+) has 4 O at 1.62 to 1.65 Å, where Mg had 4 O at 1.94 to 2.00 Å.", "n-type limit: 0.95 eV, counted from the conduction-band bottom into the gap. With the Fermi level there, interstitial O (2−) costs nothing. This is with chemical potentials, counted from the elements at 0 K, of −2.51 eV for Ca, −1.53 eV for Mg, 0.00 eV for Si and −4.62 eV for O, in equilibrium with elemental Si, solid CaSiO₃ from the Materials Project, solid Ca₃Mg₅Si₈O₂₄ from the Materials Project and solid Mg₂SiO₄ from the Materials Project.", "In that growth, with the Fermi level at the conduction-band bottom, the formation energies, in the order in which the acceptors would pin it, are −1.89 eV for interstitial O (2−), −1.19 eV for the Mg vacancy (2−), −1.18 eV for the Ca vacancy (2−), −0.47 eV for Mg on Si (2−), −0.20 eV for Si on O (2−), 0.80 eV for O on Mg (4−), 2.55 eV for O on Mg (3−, spin 1/2), 3.02 eV for O on Ca (3−, spin 1/2), 1.41 eV for Si on O (−, spin 1/2), 1.65 eV for interstitial O (−, spin 1/2), 4.48 eV for Mg on O (2−), 4.69 eV for O on Mg (2−), 5.00 eV for O on Ca (2−), 2.98 eV for Mg on Si (−, spin 1/2), 3.05 eV for the Mg vacancy (−, spin 1/2), 3.34 eV for the Ca vacancy (−, spin 1/2), 4.08 eV for Mg on O (−, spin 1/2), 8.04 eV for O on Mg (−, spin 1/2) and 8.75 eV for O on Ca (−, spin 1/2). Where a defect costs more at a greater charge, by these energies it never takes that charge with the Fermi level in the gap. For the Si vacancy (4−), O on Ca (4−), O on Si (2−), O on Si (4−), O on Si (6−), Ca on O (2−), Ca on O (4−), a lower form of Mg on O (2−), Mg on O (4−) and Si on O (4−) there is only a rough estimate from PBEsol, by which each would pin the Fermi level later. Interstitial O (2−) has 1 Si at 1.60 Å and 1 Mg at 1.95 Å, and one O atom has moved 1.4 Å away from it.", "HSE06 often falls short in a gap this wide. DD-RSH-CAM, a hybrid whose exact exchange follows the crystal's screening in r²SCAN, puts the band edges 9.0 eV apart, by our DFT code and without spin–orbit coupling. In oxides that is often 0.5 eV or more too wide. With its edges in place of HSE06's, the same defects would give a p-type limit of 3.40 eV and an n-type limit of 1.64 eV. That can't be trusted across so large a difference, but the limits from HSE06 are probably too hopeful.", "O on Ca (4+), O on Mg (2+), O on Si (4+) and O on Si (3+) are left out, since each doesn't hold that charge here, and takes electrons from the valence band or from distant atoms. Whether a defect holds a charge was tested only in PBEsol or r²SCAN, so a state that is left out might be held with the Fermi level between r²SCAN's band edge and HSE06's. A hole or an electron in a wide orbital that is made of a band's own states is taken to move with that band's edge from r²SCAN to HSE06. The formation energies above include that change, which is 0.84 eV for the O vacancy (3+, spin 1/2), 1.68 eV for O on Ca (2+) and 2.53 eV for O on Ca (3+, spin 3/2).", "The remaining notes are on the crystal's structure and ground state.", "The crystal lies 80 meV per atom above another structure of this formula, a measured one (COD 1000007) in space group C2/c too but with its atoms arranged differently."]}, "run_times": {"this_property": ["Our DFT code, r²SCAN single point (20 atoms, 36 k-points): 12 s on 4 vCPUs (AMD EPYC).", "Our DFT code, HSE06 single point with band energies (20 atoms, 24 k-points, bands at 1 k-point): 49 s on 16 vCPUs (AMD EPYC).", "Our DFT code, r²SCAN single point with band energies (20 atoms, 75 k-points, bands at 4 k-points): 17 s on 4 vCPUs (AMD EPYC).", "Our DFT code, r²SCAN DFPT Γ-point phonons, permittivity and Born charges with their ground state (20 atoms, 36 k-points, further k-points of its own for the field's response): 26 s on 16 vCPUs (AMD EPYC).", "pydefect, finite-size charge corrections, 190 runs: 1 to 4 s each on 4 vCPUs (AMD EPYC), summing to 7.6 min.", "Our DFT code, r²SCAN DFPT permittivity and Born charges with their ground state (20 atoms, 36 k-points, further k-points of its own for the field's response): 23 s on 16 vCPUs (Intel Xeon).", "Our DFT code, RPA@r²SCAN dielectric matrix at one q-point with its ground state (20 atoms, 2 k-points, 1,042 empty bands, 150 eV screening cutoff): 13 s on 16 vCPUs (AMD EPYC).", "Our DFT code, DD-RSH-CAM single point (20 atoms, 24 k-points): 24 s on 16 vCPUs (AMD EPYC).", "Our DFT code, DD-RSH-CAM's screened stand-in single point with band energies (20 atoms, 24 k-points, bands at 1 k-point): 72 s on 16 vCPUs (Intel Xeon).", "Its runs, timed or not, include those on the perfect crystal, and any on an element, but not those behind its hull of competing phases."]}}